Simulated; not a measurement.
{"formula": "BiHgN", "space_group": "P-1", "property": "Bader charges", "method": {"name": "r²SCAN+rVV10, with Bader's analysis of the density", "program": "our DFT code", "known_error": "In our tests on over 100 crystals, our DFT code's and VASP's mean charges of an element differed by 0.01 e in the median, and by about 0.3 e at most, in perchlorates, where our DFT code's match a calculation with all the electrons."}, "notes": ["A Bader charge is not an oxidation state: in a salt it's usually smaller, and in an alloy it also counts how the atoms share the space.", "Our own script averages the atoms' charges, and gives any maximum of the density on a bond between two like atoms of a non-metal or metalloid to those atoms.", "Electrons between the atoms, as in an electride, count as an atom's unless the density has a maximum there.", "The values leave out spin–orbit coupling."], "caution": "The crystal's structure or ground state is in some doubt; see the notes after the results.", "structure": {"cell": {"a": 3.345, "b": 9.539, "c": 11.54, "alpha": 80.81, "beta": 92.31, "gamma": 84.49}, "sites": [["Bi", "2i", -0.2078, 0.3354, 0.2781], ["Bi", "2i", 0.3312, 0.3454, 0.7722], ["Hg", "2i", 0.1153, 0.3407, 0.5223], ["Hg", "2i", 0.247, 0.3544, 0.035], ["N", "2i", 0.0224, 0.9971, 0.0477], ["N", "2i", 0.4781, 0.0031, 0.4523]], "relaxed_in": "r²SCAN+rVV10", "starting_structure": "a calculated one from the Alexandria database"}, "values": {"mean_charges_e": {"Bi": 0.14, "Hg": -0.11, "N": -0.03}, "mean_basin_volumes_Å3": {"Bi": 35.7, "Hg": 31.0, "N": 18.2}}, "ground_state": {"method": "r²SCAN+rVV10", "program": "our DFT code", "energy_above_hull_meV_per_atom": 128, "magnetic_order": "none"}, "notes_on_the_results": {"notes": ["The basins leave out 6% of the cell, where the density is under 0.001 electrons per bohr³.", "The remaining notes are on the crystal's structure and ground state.", "The crystal's relaxation moved far from the starting structure.", "Spin–orbit coupling takes the ground state's density of states at the Fermi level from 0.17 to 0.26 per eV per atom."]}, "run_times": {"this_property": ["Our DFT code, r²SCAN+rVV10 single point with Bader charges (12 atoms, 288 k-points): 41 s on 16 vCPUs (AMD EPYC)."]}}